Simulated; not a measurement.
{"material": "GaN with Be on 16.7% of the cation sites and Sn on 16.7% of the cation sites, stress-free", "series": ["GaN with 8 Be on cation sites and 8 X on cation sites, in a cell of 48 formula units, stress-free: the element X changes", "GaN with n Be on cation sites and n Sn on cation sites, in a cell of 48 formula units, stress-free: the number n changes", "GaN with 8 X on cation sites and 8 Sn on cation sites, in a cell of 48 formula units, stress-free: the element X changes"], "method": "Plane-wave PAW DFT in our DFT code, with static nuclei, in a neutral periodic cell of 48 formula units, Ga32Be8Sn8N48. Structures were searched with the learned potential PET-MAD, which also proposed the steps, and relaxed on r²SCAN+rVV10's forces at the k-point (¼, ¼, ¼). Values in r²SCAN, PBEsol and LDA are each relaxed again in that functional, on its own lattice, and HSE06's are single points on the r²SCAN+rVV10 structures. Energies, gaps and charges are taken on four k-points that include Γ, after a search for lower electronic states, which also tries spin in the main method, and in the others if the gap is narrow. A gap is between the last filled and the first empty level there, a defect's included. The smooth cutoff is centred at 570 eV, or 510 eV in HSE06. The cell's size and c/a are free, and it keeps its hexagonal shape. The cations are in one fixed quasi-random arrangement. Coordinations are Hoppe's effective ones, with their weighted bond lengths. The dopants' and vacancies' sites aren't searched again in the reversed state, so it can differ in energy. Uniform reversal is a climbing elastic band on which the columns of atoms along c are held in step. The atoms are otherwise free. A barrier is its top over the starting state. That top wasn't tested for a second unstable direction, so a lower way may lie beside it. The polarisation is half the charge that a reversal moves along c, by Berry phases. Those phases, and the images' and the reversed state's energies, are at (¼, ¼, ¼). The steepest slope is the field along c at which the band's own path would run downhill throughout. Nothing is relaxed in a field, so it only estimates the intrinsic coercive field. Real films switch by nuclei and moving walls, at lower fields. The free path holds no atoms, and its barrier depends on the cell's size. It was searched with PET-MAD, on which its way between the saddles rests. The other methods have only the saddle that is highest in the main one.", "known_errors": ["The checks against measurements give mean differences, for r²SCAN+rVV10 unless another method is named. Our marks were set beforehand. A value's is in brackets, and changes between compositions or stresses have to be within 50% of their size, with 80% going the right way.", "The polarisation, against the remanent one of AlScN, AlBN, AlYN, AlGdN, GaScN and ZnMgO films: 7% off on 15 values (mark 10%); the changes are 37% off; 6 of 6 go the right way. This met our marks.", "The steepest slope of a uniform reversal's energy against its polarisation, in stress-free cells, against alloy films' coercive fields: 4.0 times as large on 9 values (mark 50%). This missed our marks. In clamped AlScN it's 6 times. Films switch by nuclei and moving walls.", "That slope's relative changes, against those of coercive fields: the changes are 39% off; 12 of 14 go the right way. This met our marks.", "Barriers have no measured values. Other dopants weren't checked, nor the effects of vacancies.", "VASP's r²SCAN+rVV10 differs by 1% on 6 barriers (of 228 meV per formula unit on average).", "In undoped crystals, on 24 barriers (of 409 meV per formula unit on average), the differences from the RPA are 3% for r²SCAN+rVV10, 4% for r²SCAN, 8% for PBEsol, 4% for LDA and 2% for HSE06.", "The free path is searched twice, the second time harder, and the lower sound one is kept. ", "Our DFT code warns that the Berry phases' mesh is coarse, but 2×2×4 k-points changed 7 polarisations by 0.2% at most.", "Another quasi-random arrangement of the dopants changed 12 uniform barriers by 4% on average, and 19 meV per formula unit at most."], "starting_state": {"r²SCAN+rVV10": {"a_A": 3.175, "c_A": 5.156, "c_over_a": 1.624, "mean_u": 0.3774, "least_and_most_buckling_of_a_column_A": [0.5, 0.78], "volume_per_cation_site_A3": 22.51, "by_element": {"Ga": {"coordination": 4.0, "bond_A": 1.947, "bader_charge_e": 1.65}, "Be": {"coordination": 3.9, "bond_A": 1.816, "bader_charge_e": 1.73}, "Sn": {"coordination": 4.0, "bond_A": 2.045, "bader_charge_e": 2.03}, "N": {"coordination": 3.9, "bond_A": 1.934, "bader_charge_e": -1.73}}}, "gap_eV": {"r²SCAN+rVV10": 1.49, "HSE06": 2.3}}, "uniform_reversal": {"by the layered hexagonal structure": {"motion": "Each buckled layer flattens, and buckles the other way.", "barrier_meV_per_formula_unit": {"r²SCAN+rVV10": 396.7, "r²SCAN": 396.4, "PBEsol": 381.7, "LDA": 397.5, "HSE06": 395.1}, "polarisation_uC_per_cm2": {"r²SCAN+rVV10": 133.7, "r²SCAN": 133.0, "PBEsol": 133.5, "LDA": 136.2}, "steepest_slope_as_a_field_there_and_back_MV_per_cm": {"r²SCAN+rVV10": [32.8, 32.3], "r²SCAN": [33.2, 32.7], "PBEsol": [31.7, 31.1], "LDA": [33.3, 32.7]}, "reversed_state's_energy_meV_per_formula_unit": {"r²SCAN+rVV10": 0.8, "r²SCAN": 0.8, "PBEsol": 0.7, "LDA": 0.8}, "r²SCAN+rVV10": {"anions'_mean_travel_against_the_cations_A": 1.265, "effective_charge_of_an_anion_over_that_travel_e": -2.97, "images": {"charge_switched_uC_per_cm2": [0.0, 6.6, 18.7, 36.7, 60.4, 93.9, 132.8, 174.8, 209.6, 234.5, 251.0, 261.4, 267.3], "energy_meV_per_formula_unit": [0.0, 15.3, 61.1, 139.9, 245.5, 354.1, 397.4, 348.0, 232.4, 122.3, 52.5, 14.1, 0.8], "largest_force_left_eV_per_A": 0.07}}, "top": {"r²SCAN+rVV10": {"a_A": 3.27, "c_A": 4.878, "c_over_a": 1.492, "mean_u": 0.4997, "least_and_most_buckling_of_a_column_A": [-0.01, 0.01], "volume_per_cation_site_A3": 22.59, "by_element": {"Ga": {"coordination": 3.4, "bond_A": 1.926, "bader_charge_e": 1.68}, "Be": {"coordination": 2.9, "bond_A": 1.734, "bader_charge_e": 1.74}, "Sn": {"coordination": 4.1, "bond_A": 2.065, "bader_charge_e": 2.12}, "N": {"coordination": 3.2, "bond_A": 1.895, "bader_charge_e": -1.76}}}, "gap_eV": {"r²SCAN+rVV10": 0.76, "HSE06": 1.55}}}}, "lowest_free_path_found": {"search": "PET-MAD relaxed 10 paths, towards 1 reversed state. The one that was kept, by its r²SCAN+rVV10 top, began as the route by the layered hexagonal structure, taken by single columns. It has 18 high summits in PET-MAD, of which r²SCAN+rVV10 refined 1.", "barrier_meV_per_formula_unit": {"r²SCAN+rVV10": 100.6, "r²SCAN": 94.3, "PBEsol": 95.5, "LDA": 101.9, "HSE06": 91.3}, "r²SCAN+rVV10": {"barrier_eV_per_cell": 4.83, "barrier_over_the_lowest_uniform_one": 0.25, "columns_at_the_top": {"under a fifth of the way": 16, "on their way": 1, "over four fifths of the way": 7}}, "top": {"r²SCAN+rVV10": {"a_A": 3.187, "c_A": 5.246, "c_over_a": 1.646, "mean_u": 0.4585, "least_and_most_buckling_of_a_column_A": [-0.81, 0.75], "volume_per_cation_site_A3": 23.07, "by_element": {"Ga": {"coordination": 3.9, "bond_A": 1.941, "bader_charge_e": 1.66}, "Be": {"coordination": 3.9, "bond_A": 1.809, "bader_charge_e": 1.73}, "Sn": {"coordination": 4.0, "bond_A": 2.043, "bader_charge_e": 2.04}, "N": {"coordination": 3.8, "bond_A": 1.93, "bader_charge_e": -1.73}}}, "gap_eV": {"r²SCAN+rVV10": 1.37, "HSE06": 2.18}}}, "changes": {"from": "GaN, stress-free", "the barrier to uniform reversal by the layered hexagonal structure, in meV per formula unit": {"r²SCAN+rVV10": -93.5, "r²SCAN": -99.0, "PBEsol": -86.4, "LDA": -89.5, "HSE06": -94.6, "methods_agree_on_the_sign": "yes"}, "the barrier on the lowest free path found, in meV per formula unit": {"r²SCAN+rVV10": -25.6, "r²SCAN": -25.7, "PBEsol": -23.0, "LDA": -24.7, "HSE06": -25.1, "methods_agree_on_the_sign": "yes"}, "the polarisation that reverses by the layered hexagonal structure, in μC/cm²": {"r²SCAN+rVV10": -0.5, "r²SCAN": -0.5, "PBEsol": -0.2, "LDA": -0.4, "methods_agree_on_the_sign": "too close to tell"}}, "r²SCAN+rVV10_structure_at_the_top_by_the_layered_hexagonal_structure": {"cell_A": [[9.81, 0.0, 0.0], [0.0, 11.328, 0.0], [0.0, 0.0, 9.755]], "fractional_positions": {"Ga": "0.9948 0.9989 0.9604; 0.1739 0.2402 0.9544; 0.0099 0.1688 0.2149; 0.9971 0.0015 0.4767; 0.1731 0.2389 0.4866; 0.0043 0.1662 0.7239; 0.1751 0.4097 0.7225; 0.0014 0.6673 0.2216; 0.1691 0.9272 0.2143; 0.0022 0.4959 0.4759; 0.9935 0.6664 0.7180; 0.1774 0.9395 0.7253; 0.3260 0.1655 0.2245; 0.4929 0.4078 0.2165; 0.4954 0.2409 0.4747; 0.3407 0.4976 0.9527; 0.5057 0.7625 0.9502; 0.4943 0.9300 0.2036; 0.5019 0.7643 0.4869; 0.4939 0.9265 0.7320; 0.8280 0.2374 0.9573; 0.6651 0.1567 0.2264; 0.6622 0.9943 0.4767; 0.8331 0.2451 0.4830; 0.6567 0.1645 0.7106; 0.8244 0.4148 0.7193; 0.6624 0.5049 0.9546; 0.8326 0.9208 0.1975; 0.6635 0.5007 0.4846; 0.8304 0.7554 0.4785; 0.6592 0.6664 0.7229; 0.8259 0.9157 0.7395", "Be": "0.1698 0.4083 0.2198; 0.3404 0.0062 0.9486; 0.3406 0.0092 0.4935; 0.3364 0.1697 0.7176; 0.4981 0.4129 0.7223; 0.3442 0.6594 0.7210; 0.6637 0.9920 0.9602; 0.8267 0.7583 0.9614", "Sn": "0.0019 0.4991 0.9655; 0.1685 0.7583 0.9481; 0.1711 0.7624 0.4902; 0.4983 0.2376 0.9608; 0.3324 0.6608 0.2152; 0.3378 0.4938 0.4875; 0.8350 0.4103 0.2229; 0.6706 0.6742 0.2114", "N": "0.0014 0.0028 0.2004; 0.1639 0.2648 0.2208; 0.0005 0.1663 0.4799; 0.1583 0.4088 0.5047; 0.9950 0.9978 0.7364; 0.1816 0.2394 0.7194; 0.0000 0.1693 0.9584; 0.1796 0.4111 0.9363; 0.0206 0.4982 0.2032; 0.1592 0.7589 0.2192; 0.9993 0.6610 0.4772; 0.1756 0.9376 0.4906; 0.9928 0.4972 0.7374; 0.1811 0.7388 0.7193; 0.9804 0.6805 0.9617; 0.1807 0.9328 0.9485; 0.3300 0.0003 0.2234; 0.5036 0.2425 0.2028; 0.3351 0.1579 0.4507; 0.5105 0.4059 0.4487; 0.3399 0.0241 0.7178; 0.4886 0.2596 0.7324; 0.3250 0.1490 0.9917; 0.5021 0.4203 0.9894; 0.3170 0.4824 0.2310; 0.4984 0.7636 0.2072; 0.3430 0.6706 0.4464; 0.4844 0.9245 0.4797; 0.3514 0.5059 0.7092; 0.4861 0.7452 0.7298; 0.3406 0.6621 0.9892; 0.5016 0.9304 0.9557; 0.6660 0.9938 0.2403; 0.8340 0.2351 0.2248; 0.6648 0.1666 0.4781; 0.8339 0.4176 0.4577; 0.6658 0.9978 0.6979; 0.8308 0.2504 0.7150; 0.6741 0.1420 0.9594; 0.8217 0.4080 0.9835; 0.6580 0.4987 0.2201; 0.8460 0.7564 0.2432; 0.6603 0.6679 0.4619; 0.8369 0.9192 0.4678; 0.6529 0.4939 0.7190; 0.8266 0.7485 0.6982; 0.6790 0.6741 0.9722; 0.8195 0.9082 0.9683"}}, "run_times": ["one route's r²SCAN+rVV10 relaxations and elastic bands in our DFT code, with starts and steps from PET-MAD (96 atoms): 616 s on 8 vCPUs (AMD EPYC).", "a search for paths with PET-MAD, and its r²SCAN+rVV10 saddles in our DFT code, 2 runs (96 atoms): 2,198 to 5,908 s each on 16 vCPUs (Intel Xeon).", "r²SCAN+rVV10 single points in our DFT code, with a search for lower electronic states and Bader charges (96 atoms): 625 s on 8 vCPUs (AMD EPYC 9755).", "the phases, bands and saddle relaxed again in r²SCAN, in our DFT code, with steps from PET-MAD (96 atoms): 696 s on 8 vCPUs (AMD EPYC).", "r²SCAN single points in our DFT code, with a search for lower electronic states (96 atoms): 196 s on 8 vCPUs (Intel Xeon).", "the phases, bands and saddle relaxed again in PBEsol, in our DFT code, with steps from PET-MAD (96 atoms): 1,130 s on 8 vCPUs (Intel Xeon).", "PBEsol single points in our DFT code, with a search for lower electronic states (96 atoms): 256 s on 8 vCPUs (AMD EPYC 9755).", "the phases, bands and saddle relaxed again in LDA, in our DFT code, with steps from PET-MAD (96 atoms): 372 s on 8 vCPUs (AMD EPYC).", "LDA single points in our DFT code, with a search for lower electronic states (96 atoms): 252 s on 8 vCPUs (AMD EPYC 9755).", "HSE06 single points in our DFT code, with a search for lower electronic states (96 atoms): 82 s on one H100.", "r²SCAN+rVV10 single points in our DFT code, with a search for lower electronic states and Berry phases (96 atoms): 129 s on 8 vCPUs (AMD EPYC).", "r²SCAN single points in our DFT code, with a search for lower electronic states and Berry phases (96 atoms): 176 s on 8 vCPUs (AMD EPYC 9755).", "PBEsol single points in our DFT code, with a search for lower electronic states and Berry phases (96 atoms): 146 s on 8 vCPUs (AMD EPYC 9755).", "LDA single points in our DFT code, with a search for lower electronic states and Berry phases (96 atoms): 122 s on 8 vCPUs (AMD EPYC 9755)."]}